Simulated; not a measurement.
{"property": "how strain changes a hop's barrier", "host": "hexagonal La2O3", "formula": "La2O3", "defect": "Sn on a site of La paired with a vacancy of La", "symbol": "Sn_La–v_La", "method": "Plane-wave PAW DFT, in a supercell of 120 sites with one k-point away from Γ, Gaussian smearing of 0.01 eV and no symmetry, at 0 K and without vibrations, dispersion or spin–orbit coupling. The starts are the lowest form and the highest saddle of the lowest path for long-range travel that a search with elastic bands had found in r²SCAN, without strain and with an older build. That path keeps the vacancy within 5.6 Å of the guest. r²SCAN relaxed the atoms to 0.005 eV/Å without strain, and to 0.01 at each strain of the series. The saddle, to twice those forces, came from a minimum-mode search that tested its curvature and order once but not its ends, and was mostly followed by relaxations across that mode and our own Newton steps along it. HSE06 and PBEsol each moved the atoms again, without strain. Each method has its own lattice and elastic constants, and its cutoff's middle is 570 eV in r²SCAN, 510 eV in HSE06 and 510 eV in PBEsol. Each relaxed cell was searched for lower electronic states. A strained one starts from the unstrained structure and magnetic order, so another form may come lower under strain. Dipoles come from the stress less the perfect supercell's, averaged over the defect's own symmetry. Charged formation energies have Kumagai and Oba's correction, with r²SCAN's static permittivity and its slope in the strain. Their dipoles take the band edge's own slope, in place of the program's estimated offset. A barrier is a plain difference of energies.", "known_error": "This kind missed its check against measurements. The main methods missed five measured migration volumes, all small, by 93% of their mean size on average. Only one was in a host with a gap, germanium, where r²SCAN has the right sign but over twice the size. No saddle's anisotropy was checked. A migration volume can depend on the supercell's size, mostly in oxides and Ge. In r²SCAN a larger supercell changed 13 of 77 migration volumes by over 10% and 0.5 Å³, with a median of 19% among those. Ten of them were among the 32 in oxides, and two among the five in Ge.", "definitions": "Strain and stress are positive in tension. The conventional cell's a lies along x and its b in the plane of x and y, and tensors are listed as xx, yy, zz, yz, xz and xy. The elastic dipole is minus the formation energy's slope in the strain, with the atoms' chemical potentials fixed. The relaxation volume is that energy's slope in the pressure, where 1 Å³ is 6.24 meV/GPa. It's the crystal's change of volume at a fixed number of sites. An atom's listed neighbours are only its nearest, and may leave out bonds that are over about a tenth longer. So these volumes and the series leave out the new site that a vacancy's atom may take elsewhere, which its formation volume and enthalpy would include. A charged defect's values depend on where its electrons go, and have the Fermi level tied to the valence band's top unless they name the conduction band. Where a strain splits either edge, dipoles and slopes take its mean. In this host two valleys of the valence band's top are nearly level, so its slope is a blend of theirs. The barrier is the saddle's energy over the lowest form's, which needn't lie beside it, and leaves out the defect's formation. The migration dipole is the saddle's less the mean over the lowest form's orientations, and a positive migration volume means that pressure raises the barrier. Under biaxial strain the crystal is a film on the named plane with a free face, and under uniaxial stress a bar along the named direction with free sides, both by linear elasticity. Slopes are for the printed orientation under each equivalent plane or direction. The series takes at each sign the one that lowers the energy most, as if the defect could turn, and does so for the form and the saddle separately, so it gives the easiest copy of this hop, which needn't be enough for long-range travel. The barrier's slopes hold only while a strain splits the lowest form's orientations by less than kT.", "notes": ["Another saddle on the path lay within 0.15 eV of this one, and could become the highest under strain.", "Another form lay within 0.15 eV of the lowest, and could fall below it under strain.", "This charge needn't be the stable one at a given Fermi level.", "Without strain, one such path runs only within one plane, or any equivalent one, and the search found none as low that spreads further.", "In r²SCAN even the far atoms around the saddle moved by a mean 0.10 Å, so its dipole probably depends on the supercell.", "At a biaxial strain of +2% in r²SCAN, the saddle may have changed its form, as an atom moved 0.33 Å."], "host_crystal": {"space_group": "P-3m1", "a_b_c_Å": {"r²SCAN": [3.935, 3.935, 6.127], "HSE06": [3.919, 3.919, 6.139], "PBEsol": [3.906, 3.906, 6.041]}, "volume_per_atom_Å3": {"r²SCAN": 16.43, "HSE06": 16.33, "PBEsol": 15.97}, "bulk_modulus_GPa": {"r²SCAN": 116, "HSE06": 117, "PBEsol": 117}, "elastic_constants_in_r²SCAN_GPa": {"C11": 212, "C12": 127, "C13": 85, "C14": 31, "C24": -31, "C33": 134, "C44": 64, "C56": 31, "C66": 43}, "band_gap_eV": {"r²SCAN": 4.23, "HSE06": 5.28, "PBEsol": 3.77}, "gap_under_pressure_meV_per_GPa": {"r²SCAN": 1.8, "HSE06": 5.2, "PBEsol": 2.1}}, "lowest_form": {"charge": -2, "net_spin_μB": 0, "structure_in_r²SCAN": {"point_group_within_0.1_Å": "m", "in_words": "One Sn has 5 O at 2.01 to 2.12 Å, and lies 0.36 Å from a site of La, which in the perfect crystal has 7 neighbours at a mean 2.53 Å. A site of La, which in the perfect crystal has 7 neighbours at a mean 2.53 Å, is empty, with 3 O at 2.46 to 2.59 Å, 3 O at 3.04 to 3.06 Å and 1 O at 3.33 Å from its middle. The host's other largest moves are O by 1.01 Å, O by 0.56 Å, O by 0.44 Å and O by 0.44 Å.", "nearest_atoms_Å": ["Sn 0.00 -1.27 -1.44", "O 0.00 0.69 -1.84", "O 0.00 -1.17 0.59", "O -1.90 -1.99 -1.11", "O 1.90 -1.99 -1.11", "O 0.00 -2.76 -2.94", "O -2.02 2.43 0.67", "O 2.02 2.43 0.67", "O 2.19 -0.08 3.04", "O -2.19 -0.08 3.04", "O 0.00 3.85 3.08", "O -2.37 0.13 -3.36", "O 2.37 0.13 -3.36"]}, "Bader_charges_and_volumes_in_r²SCAN": "Sn +2.42 e and 12.4 Å³; the perfect host's La +2.09 e and 18.8 Å³; the perfect host's O -1.39 e and 14.8 Å³", "elastic_dipole_eV": {"r²SCAN": [5.0, -5.4, -0.7, 0.5, 0.0, 0.0], "HSE06": [5.4, -4.7, 2.0, 0.8, 0.0, 0.0], "PBEsol": [3.2, -6.3, 1.8, 0.6, 0.0, 0.0]}, "relaxation_volume_Å3": {"r²SCAN": -0.7, "HSE06": 1.9, "PBEsol": 0.9}, "relaxation_volume_with_the_Fermi_level_at_the_conduction_band_Å3": {"r²SCAN": -1.3, "HSE06": 0.2, "PBEsol": 0.2}}, "saddle": {"charge": -2, "net_spin_μB": 0, "structure_in_r²SCAN": {"point_group_within_0.1_Å": "1", "in_words": "One Sn has 6 O at 2.04 to 2.18 Å, and lies 0.38 Å from a site of La, which in the perfect crystal has 7 neighbours at a mean 2.53 Å. One La lies between the sites, with 1 O at 2.17 Å, 3 O at 2.34 to 2.44 Å, 1 O at 2.60 Å and 1 Sn at 3.13 Å. A site of La, which in the perfect crystal has 7 neighbours at a mean 2.53 Å, is empty, with 2 O at 2.35 to 2.49 Å, 1 O at 2.71 Å and 4 O at 2.93 to 3.04 Å from its middle. A site of La, which in the perfect crystal has 7 neighbours at a mean 2.53 Å, is empty, with 2 O at 2.38 to 2.48 Å, 1 O at 2.75 Å and 4 O at 2.95 to 3.21 Å from its middle. The host's other largest moves are O by 1.09 Å, O by 0.78 Å, O by 0.73 Å and O by 0.65 Å.", "nearest_atoms_Å": ["La 0.53 -0.06 0.41", "Sn -2.29 -1.25 -0.30", "O -3.85 -2.07 0.72", "O -1.97 0.52 0.80", "O -0.72 -2.12 0.81", "O -3.74 -0.19 -1.44", "O -2.21 -3.04 -1.46", "O 1.96 1.52 0.79", "O -0.70 -0.42 -1.55", "O 3.84 -2.18 0.53", "O 1.58 -0.92 2.41", "O -0.13 4.74 0.64", "O -2.35 3.48 -1.60", "O 1.62 -3.54 -1.65", "O -0.10 2.23 2.94", "O 3.96 0.32 -1.74", "O 2.12 3.62 -1.77", "O -2.12 -1.14 3.48"]}, "Bader_charges_and_volumes_in_r²SCAN": "Sn +2.45 e and 10.5 Å³; La +2.07 e and 22.3 Å³", "elastic_dipole_eV": {"r²SCAN": [12.9, 7.1, 10.4, -0.9, 2.5, 7.4], "HSE06": [14.8, 8.2, 13.7, -1.1, 2.3, 7.3], "PBEsol": [11.6, 6.0, 13.3, -0.8, 2.3, 7.1]}, "relaxation_volume_Å3": {"r²SCAN": 14.2, "HSE06": 17.6, "PBEsol": 16.1}, "relaxation_volume_with_the_Fermi_level_at_the_conduction_band_Å3": {"r²SCAN": 13.6, "HSE06": 15.9, "PBEsol": 15.4}}, "hop": {"largest_moves_between_its_ends": "La by (-1.3, 1.3, 0.5) Å, O by (0.0, 0.1, -1.2) Å and O by (0.1, -0.3, -0.8) Å", "barrier_eV": {"r²SCAN": 1.48, "HSE06": 1.39, "PBEsol": 1.5}, "migration_dipole_eV": {"r²SCAN": [13.2, 7.4, 11.1, -0.9, 2.5, 7.4], "HSE06": [14.6, 7.9, 11.8, -1.1, 2.3, 7.3], "PBEsol": [13.3, 7.7, 11.5, -0.8, 2.3, 7.1]}, "migration_volume_Å3": {"r²SCAN": 15.0, "HSE06": 15.9, "PBEsol": 15.3}, "slopes_of_the_barrier": {"meV_per_%_of_biaxial_strain": {"(0 0 1)": {"r²SCAN": -64, "HSE06": -83, "PBEsol": -60}}, "meV_per_%_of_strain_under_uniaxial_stress": {"[1 0 0]": {"r²SCAN": -66, "HSE06": -80, "PBEsol": -63}, "[1 1 0]": {"r²SCAN": -71, "HSE06": -68, "PBEsol": -70}, "[0 1 0]": {"r²SCAN": 101, "HSE06": 105, "PBEsol": 97}}}, "classical_rates_with_an_assumed_prefactor_of_1e13_per_s": {"at_400_°C": {"log10_of_hops_per_s": {"r²SCAN": 1.9, "HSE06": 2.6, "PBEsol": 1.7}, "factor_at_1_GPa_of_pressure": {"r²SCAN": 0.2, "HSE06": 0.18, "PBEsol": 0.19}, "range_of_the_methods_in_decades": 0.9}}}, "agreement_of_the_methods": "Each of the defect's volumes and slopes has 3 methods. Of the 9 that aren't close to zero, they differ on the sign of 2 (the volume of the lowest form and the volume of the lowest form at the conduction band), and their range is a median 20% of the largest size.", "series_in_r²SCAN": {"hydrostatic_pressure": {"volume_change_%": [-1.5, 0.0, 1.5], "pressure_GPa": [1.79, 0.0, -1.68], "lowest_form": {"mean_distance_from_Sn_to_its_5_nearest_O_Å": [2.052, 2.056, 2.061], "mean_distance_from_an_empty_site_of_La_to_its_neighbours_Å": [2.817, 2.85, 2.884]}, "saddle": {"mean_distance_from_Sn_to_its_6_nearest_O_Å": [2.114, 2.118, 2.122], "mean_distance_from_an_empty_site_of_La_to_its_neighbours_less_any_that_has_left_its_site_Å": [2.784, 2.809, 2.836]}, "barrier_eV": [1.644, 1.483, 1.319]}, "biaxial_strain_on_(0 0 1)": {"strain_%": [-2.0, -1.0, 0.0, 1.0, 2.0], "stress_GPa": [-5.02, -2.41, 0.0, 2.2, 4.2], "volume_change_per_unit_strain": 0.73, "lowest_form": {"mean_distance_from_Sn_to_its_5_nearest_O_Å": [2.045, 2.05, 2.056, 2.062, 2.067], "mean_distance_from_an_empty_site_of_La_to_its_neighbours_Å": [2.812, 2.83, 2.85, 2.872, 2.895]}, "saddle": {"mean_distance_from_Sn_to_its_6_nearest_O_Å": [2.114, 2.116, 2.118, 2.12, 2.12], "mean_distance_from_an_empty_site_of_La_to_its_neighbours_less_any_that_has_left_its_site_Å": [2.768, 2.788, 2.809, 2.83, 2.846]}, "barrier_eV": [1.567, 1.536, 1.483, 1.401, 1.267]}, "uniaxial_stress_along_[1 0 0]_unless_another_is_named": {"strain_%": [-1.0, 0.0, 1.0], "stress_GPa": [-0.89, 0.0, 0.87], "volume_change_per_unit_strain": 0.14, "lowest_form": {"direction": ["[1 1 0]", null, "[1 0 0]"], "mean_distance_from_Sn_to_its_5_nearest_O_Å": [2.055, 2.056, 2.056], "mean_distance_from_an_empty_site_of_La_to_its_neighbours_Å": [2.846, 2.85, 2.854]}, "saddle": {"direction": ["[0 1 0]", null, "[1 1 0]"], "mean_distance_from_Sn_to_its_6_nearest_O_Å": [2.118, 2.118, 2.119], "mean_distance_from_an_empty_site_of_La_to_its_neighbours_less_any_that_has_left_its_site_Å": [2.809, 2.809, 2.812]}, "barrier_eV": [1.423, 1.483, 1.489]}}, "run_times": ["r²SCAN relaxation and search for lower states of the perfect supercell, in the DFT code (120 atoms): 177 s on 8 vCPUs (AMD EPYC).", "r²SCAN relaxation and search for lower states, in the DFT code (119 atoms): 310 s on 8 vCPUs (Intel Xeon).", "r²SCAN relaxations and searches for lower states under strain of the perfect supercell, in the DFT code, 5 runs (120 atoms): 315 to 698 s each on 8 vCPUs (AMD EPYC).", "r²SCAN relaxations and searches for lower states under strain, in the DFT code (119 atoms): 2,210 s on 8 vCPUs (Intel Xeon).", "r²SCAN saddle search and search for lower states, in the DFT code (119 atoms): 885 s on 8 vCPUs (AMD EPYC).", "r²SCAN saddle searches and searches for lower states under strain, in the DFT code (119 atoms): 2,686 s on 8 vCPUs (Intel Xeon).", "HSE06 relaxation and search for lower states of the perfect supercell, in the DFT code (120 atoms): 48 s on one H200.", "HSE06 relaxation and search for lower states, in the DFT code (119 atoms): 27 s on one H200.", "HSE06 saddle search and search for lower states, in the DFT code (119 atoms): 36 s on one H200.", "PBEsol relaxation and search for lower states of the perfect supercell, in the DFT code (120 atoms): 154 s on 8 vCPUs (AMD EPYC).", "PBEsol relaxation and search for lower states, in the DFT code (119 atoms): 195 s on 8 vCPUs (Intel Xeon).", "PBEsol saddle search and search for lower states, in the DFT code (119 atoms): 212 s on 8 vCPUs (Intel Xeon)."]}